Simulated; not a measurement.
{"formula": "BaGdAuSe3", "space_group": "Cmcm", "property": "surface energy and band edges", "of": {"face": "(0 1 1)", "termination": "Au, with Se at 0.82 Å beneath it as cut"}, "method": {"name": "r²SCAN+rVV10 on a slab, with HSE06 for the band edges that are marked so", "program": "dft", "known_error": "Magnets with a gap are untested, and on ten faces of other crystals ionisation energies were on average 0.8 eV too low in r²SCAN and 0.4 eV off in HSE06, and up to 1.7 and 1.1 too low."}, "notes": ["The slab was started in the crystal's magnetic order, and no other was tried at the face.", "The band edges are the crystal's own, and leave out the face's states in the gap.", "The moments are sizes, for each element's outermost atoms, however deep those lie. Each is within a sphere whose radius is about 0.4 of its atom's shortest bond, so a change in that bond at the face changes the value by that alone.", "The cut isn't flat, but goes round some atoms.", "The cut breaks 8.0 Ba–Se (3.38 to 3.59 Å), 2.7 Au–Se (2.59 Å) and 2.7 Gd–Se (2.90 Å) bonds per nm², besides 5.3 Gd–Au (3.45 Å) contacts, for the two new faces together.", "The slab's atoms weren't shaken in DFT, so any distortion that orders the orbitals at the face may have been missed. In our tests with a U on six faces whose ions have a choice of orbitals, shaking lowered two surface energies, by 12 and 23%.", "The slab is bare and stoichiometric. A learned potential (PET-OMat, with Tb for Gd) chose its cut and starting positions, from which r²SCAN+rVV10 relaxed it, with its middle held. A reconstruction may have been missed.", "The values leave out spin–orbit coupling.", "The remaining notes are on the crystal's structure and ground state.", "The gap in r²SCAN+rVV10 is typically 20 to 30% too narrow, by our tests.", "r²SCAN+rVV10 can choose the wrong magnetic order, or give one to a crystal that really has none."], "values": {"surface_energy_J_per_m2": 0.61, "ionisation_energy_eV": 5.38, "electron_affinity_eV": 3.82, "ionisation_energy_hse06_eV": 5.62, "electron_affinity_hse06_eV": 3.67, "gap_at_face_eV": 1.09, "filled_surface_states_above_valence_top_eV": 0.47, "tensile_surface_stress_averaged_over_directions_N_per_m": 0.7, "outer_atoms_move_out_from_slab_middle_A": {"Au": -0.47}, "moment_within_spheres_of_topmost_atoms_μB": {"Gd": 6.99}, "their_moment_within_spheres_in_the_crystal_μB": {"Gd": 6.98}}, "structure": {"cell": {"a": 4.235, "b": 14.117, "c": 10.712}, "sites": [["Ba", "4c", 0, 0.2484, 0.25], ["Gd", "4a", 0, 0, 0], ["Au", "4c", 0, 0.5356, 0.25], ["Se", "4c", 0, 0.9208, 0.25], ["Se", "8f", 0, 0.3607, 0.5507]], "relaxed_in": "r²SCAN+rVV10", "starting_structure": "a measured one from the Crystallography Open Database", "slab": {"atoms": 120, "thickness_A": 21.3, "surface_cell": {"a": 8.47, "b": 18.22, "gamma": 103.4}}}, "ground_state": {"method": "r²SCAN+rVV10", "program": "dft", "energy_above_hull_meV_per_atom": 3, "magnetic_order": "antiferromagnetic"}, "run_times": {"this_property": ["The learned potential PET-OMat, first guess at the structure, which DFT may not use (24 atoms): 11 s on 4 vCPUs (AMD EPYC).", "The learned potential PET-OMat, screening and relaxations of candidate slabs, 4 runs: from 78 s (at most 96 atoms, 1 face) to 6.5 min (at most 96 atoms, 12 faces) on 16 vCPUs, summing to 12 min.", "r²SCAN+rVV10 relaxation in a fixed cell, 6 runs (spin-polarised, cell with vacuum): from 1.8 min (72 atoms, 4 k-points, 5 steps) to 5.5 min (72 atoms, 2 k-points, 7 steps) on 16 vCPUs, summing to 21 min.", "r²SCAN+rVV10 single point, 12 runs (spin-polarised): from 12 s (24 atoms, 24 k-points) to 2.9 min (120 atoms, 6 k-points, cell with vacuum) on 16 vCPUs, summing to 15 min.", "r²SCAN+rVV10 single point with band energies, 4 runs (spin-polarised): from 18 s (24 atoms, 12 k-points, bands at 1 k-point) to 25 min (120 atoms, 6 k-points, bands at 11 k-points, cell with vacuum) on 16 vCPUs (Intel Xeon), summing to 41 min.", "HSE06 single point with band energies (24 atoms, 12 k-points, bands at 1 k-point, spin-polarised): 2.0 min on 32 vCPUs (Intel Xeon).", "PBEsol+U single point (24 atoms, 4 k-points, spin-polarised): 19 s on 4 vCPUs (AMD EPYC).", "HSE06 single point (24 atoms, 12 k-points, spin-polarised): 4.0 min on 32 vCPUs (AMD EPYC).", "HSE06 single point, 3 runs (spin-polarised, cell with vacuum): from 4.0 min to 14 min (both of those: 48 atoms, 4 k-points) on 16 vCPUs, summing to 23 min.", "Together these used 33 vCPU-hours.", "These runs were for 3 cuts of its faces together."]}}